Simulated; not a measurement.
{"defect": "a vacancy of O", "passivant": "F", "place": "6.3 Å into the amorphous InGaZnO₄ from interface 2, amorphous InGaZnO₄ over amorphous SiO₂", "stack": "amorphous SiO₂ on amorphous InGaZnO₄", "series": ["the passivants of one O vacancy (at O192, a vacancy of O) in a stack of amorphous SiO₂ on amorphous InGaZnO₄, by the passivant", "F at the O vacancy of amorphous InGaZnO₄ in a stack of amorphous SiO₂ on amorphous InGaZnO₄, by its depth at interface 2, amorphous InGaZnO₄ over amorphous SiO₂"], "model": "The clean cell has 245 atoms and is 11.0 × 11.0 Å in the plane. It repeats 14 Å of amorphous InGaZnO₄ and 12 Å of amorphous SiO₂, with no vacuum. The periodic stack has 14 Å of amorphous InGaZnO₄ and 12 Å of amorphous SiO₂, with two abrupt interfaces and no hydrogen. Both glasses were melted and quenched together, with walls to keep their cations from mixing, on the learned potential NEP89, and then annealed on the learned potential PET-MAD, while a restraint kept the layers from polarising along the normal. This one was chosen from 8 that r²SCAN relaxed, by their energies, gaps, built-in fields and odd coordinations. r²SCAN aged it by keeping whichever of 644 local disturbances lowered it, and relaxed its atoms and its period at a fixed area. The disorder of so small a cell leaves a built-in field of about 0.6 V/nm in the amorphous SiO₂, in r²SCAN. It is one model of many possible local structures.", "method": "Plane-wave PAW DFT in our DFT code, with waves that fade out about a cutoff of 510 eV and end at 561, the one k-point (¼, ¼, ¼) and 0.01 eV of Gaussian smearing. The meta-GGA r²SCAN and the screened hybrid HSE06 each relaxed all the atoms, at a fixed lattice. The learned potential PET-MAD, which knows no charge, relaxed 58 starts of the bare defect and 46 with the passivant, and proposed their forms. Rough neutral single points, and then the relaxed states' orbitals, suggested which charges could be stable with the Fermi level between about -0.3 and 2.9 eV on HSE06's scale below. No charge past ±4 was tried, nor past ±2 in a cell that differs from the clean one only by an O atom or an added H. r²SCAN relaxed the likeliest forms, and any that were built by rule, with the charge +2, +1 or 0 when bare and +3, +2, +1 or 0 with the passivant. In each charge that the bare defect or the passivated one held, it also relaxed any new form among the lowest two that another learned potential found from those forms and 32 or more distortions. For the bare and the passivated defect that search had two rounds, whose starts and forms are counted together, repeats included. The second had more and other distortions, and handed up to twice as many forms to r²SCAN. In the end, in the model of the images, one Gaussian and its dipole were replaced, unless that gave a lower energy, by three Gaussian charges of either sign, at the defect's centre and 4 Å above and below it, which add up to its own and are fitted to the far atoms' potential. The forms were then ranked again. HSE06 relaxed the lowest of them, and further starts. Each charge's lowest state was then solved again with a free spin and a search for lower electronic states. A charge counts only if it stays at the defect, and its periodic images are removed by this study's own solution of Komsa and Pasquarello's model for layered dielectrics. The single points are only of the charges that HSE06 holds. So small a cell can't show a shallow level. A layer's band edges are calculated apart, in the same functional on a k-mesh, and lined up by the potential at its inner atoms. They are the bulk material's, and lack a thin layer's confinement, though a monolayer's are those of the lone sheet. A crystal's have r²SCAN's shift from spin–orbit coupling, which nothing else has, and a glass's lie in the tails of its bands. No energy has vibrations or temperature.", "known_errors": "Against 10 measured activation energies of H₂'s reaction with dangling bonds and of the H's loss, with zero-point terms, HSE06 was 0.35 eV off on average (16% of their size). That missed our marks, but beat predicting no change between like cases. The others' mean misses were: HISS 0.36 eV (17%), r²SCAN 0.39 eV (18%). At the Si and Ge of a channel, its barriers counted from H₂ in the gas were on average 0.33 eV too low (21%), and its energies to free an H atom 0.48 eV too high (18%). Some of the measured barriers count from H₂ dissolved in the oxide, which could move that first error by 0.1 eV (6%) either way. Those are all in Si, SiGe, SiC or SiO₂, and no other material's, passivant's or step's energy was checked. r²SCAN's anharmonic X–H stretches were on average 2.6% from 12 measured ones, some of them on free surfaces. That failed our check, as it did no better between like cases than predicting no change. Against 10 measured levels of dangling bonds at Si and SiC under SiO₂, HSE06 was 0.58 eV off on average (28% of the gap). That failed our check, as it did no better between like cases than predicting no change. On Si its +1/0 levels were on average 0.31 eV too low (28%), and its 0/−1 levels 0.13 eV too high (12%). On SiC those of a C adatom over a second-layer C, which may not be the measured centre, were 2.01 eV too high (62%). Against 46 measured levels of main-group defects in bulk crystals, placed in the middle of such stacks' channels, HSE06 gave a value for 43, and was 0.13 eV off on average (7% of the gap). That missed our marks, but beat predicting no change between like cases. Against 24 measured levels of transition metals placed likewise, HSE06 was 0.18 eV off on average (13% of the gap). That passed our check. Against 9 measured levels in insulators, which are less surely assigned, HSE06 gave a value for 7, and was 0.54 eV off on average (8% of the insulator's calculated gap), mostly too low. That missed our marks, but beat predicting no change between like cases. Against 36 measured valence offsets at insulators, HSE06 was 0.73 eV off on average (36% of their size), mostly too low. That missed our marks, but beat predicting no change between like cases. HSE06's isotropic hyperfine couplings were a median of 22% from 9 measured ones. That missed our marks, but beat predicting no change between like cases. This stack's HSE06 barrier for holes from amorphous InGaZnO₄ into amorphous SiO₂, as a mean over its interfaces, is 0.81 eV (51%) under one laboratory's measurement. A 4×4 k-mesh moved r²SCAN's formation energies of seven defects by up to 0.03 eV (about 1%) in a stack on Si that is 12 Å wide, and a Si vacancy's by 0.18 eV (about 5%) in one of 11 Å. The search for forms had one round unless the method says two, and it can miss a lower one, above all in a glass. After one round, a harder search put some charge over 0.1 eV lower in r²SCAN in 18 of 70 random defects, by 0.55 eV on average (19% of those formation energies) and up to 1.3. After two, a third round did so in 8 of 50 others, by 0.47 eV on average (23% of those formation energies) and up to 1.0. A state with fewer than two unpaired electrons had our DFT code's light search for lower electronic states, and its standard one lowered none of 180 such states. In 139 defects, VASP's r²SCAN levels on the same structures differed by 0.02 eV on average (0.8% of the first layer's HSE06 gap). In 73 cases drawn at random, a wider search from another seed found a passivated form over 0.1 eV lower in r²SCAN for 21, by up to 3.44 eV (74% of its binding energy). In 69 cases, VASP's r²SCAN binding energy on the same structures differed by 0.03 eV on average (0.5%).", "notes": ["The lone interstitial: In HSE06's charge −1 it brings the new bonds Ga4–O225, In37–F246, Zn45–O140, Zn47–O231, Zn48–O114 and Zn48–F246. Charge +1 is lower in part of the gap, with holes in a new bond between two of the stack's anions beside the F. At the valence edge only the ion is used, since such a glass can trap holes in that way by itself.", "Bare: No vacancy was annealed. An ionic glass can close up around an ionised one, so charge +2 may reach lower forms, which would raise its levels. In two bulk cells of amorphous IGZO, anneals gained 0.5 to 0.9 eV, though much of that may have been the glass's own ageing.", "Bare: A level within about 1 eV of an edge of amorphous InGaZnO₄ may be that of a carrier which the glass traps by itself, beside the defect.", "Bare: At a level outside the gap of amorphous InGaZnO₄, one of the two charges would in time give its carrier to those bands. It stays at the defect here, since this thin cell's gap is wider or its own atoms hold it.", "With the passivant: Other charges were tried only in r²SCAN, which gave none that HSE06 took up. This cell can't show a shallow level."], "conventions": "Edges, levels and orbitals count from each functional's own valence edge of amorphous InGaZnO₄, where that layer comes nearest to the bare defect, though a lone interstitial inside that layer counts from the edge at its own place. A built-in field makes that edge vary with depth, which moves any energy that changes the charge. A binding energy is what it takes to remove the passivant, and a reaction energy is negative where passivation gives energy off. An energy at an edge or at mid-gap has the Fermi level there in amorphous InGaZnO₄, and each defect in its lowest held charge. Atoms keep their numbers in the clean stack, added ones follow those, and z runs across the layers. Each near atom is at its periodic image nearest the defect, so a bond may cross the cell's edge. An IAO charge is an atom's charge in our DFT code's intrinsic atomic orbitals.", "band_edges_eV": {"HSE06": {"amorphous InGaZnO₄": {"valence": 0.0, "conduction": 2.62}, "amorphous SiO₂": {"valence": -1.18, "conduction": 6.29}}, "HISS": {"amorphous InGaZnO₄": {"valence": 0.0, "conduction": 3.55}, "amorphous SiO₂": {"valence": -1.35, "conduction": 7.19}}, "TASK": {"amorphous InGaZnO₄": {"valence": 0.0, "conduction": 2.47}, "amorphous SiO₂": {"valence": -1.41, "conduction": 7.09}}, "r²SCAN": {"amorphous InGaZnO₄": {"valence": 0.0, "conduction": 1.51}, "amorphous SiO₂": {"valence": -1.21, "conduction": 5.15}}}, "binding_energy_eV": {"against a free F atom": {"at the valence edge": {"HSE06": 2.48, "HISS": 2.01, "r²SCAN": 3.71}, "at mid-gap": {"HSE06": 3.79, "HISS": 3.78, "r²SCAN": 4.47}, "at the conduction edge": {"HSE06": 5.1, "HISS": 5.56, "r²SCAN": 5.22}}, "against interstitial F, as found at one place 5.1 Å into the amorphous InGaZnO₄": {"at the valence edge, with that as the fluoride ion": {"HSE06": 1.85, "r²SCAN": 1.77}, "at mid-gap, with that as the fluoride ion": {"HSE06": 1.85, "r²SCAN": 1.77}, "at the conduction edge, with that as the fluoride ion": {"HSE06": 1.85, "r²SCAN": 1.77}, "at mid-gap, with that in its lowest charge, which in HSE06 is +1": {"HSE06": 1.44, "r²SCAN": 1.77}}}, "reaction_energy_at_mid-gap_eV": {"exchanging atoms with F₂ molecules": {"HSE06": -3.02, "HISS": -3.13, "r²SCAN": -3.61}, "from HF, giving off 1/2 H₂": {"HSE06": -0.11, "HISS": -0.09, "r²SCAN": -0.79}}, "effect on the gap of amorphous InGaZnO₄": {"bare, it has the charge +2 across the gap, as a fixed charge or an ionised donor; with the passivant, it has the charge +1 across the gap, as a fixed charge or an ionised donor": ["HSE06", "HISS", "r²SCAN"]}, "lowest_held_charges_as_the_Fermi_level_rises_through_that_gap": {"bare": {"HSE06": ["+2"], "HISS": ["+2"], "TASK": ["+2", "0"], "r²SCAN": ["+2"]}, "passivated": {"HSE06": ["+1"], "HISS": ["+1"], "r²SCAN": ["+1"]}}, "charge_transition_levels_eV": {"bare": {"+2/0": {"HSE06": 2.95, "HISS": 3.64, "TASK": 2.22, "r²SCAN": 2.02}}, "passivated": "No deep level was found."}, "agreement_of_the_functionals": {"spread_of_the_binding_energy_at_mid-gap": "0.69 eV, or 18% of HSE06's binding energy", "all_give_the_reaction_with_the_elements_one_sign": true, "all_give_one_effect_on_the_gap": true}, "bare_at_mid-gap_in_HSE06": [{"charge": "+2", "net_spin_moment_mu_B": 0, "atoms": [{"atom": "Zn46", "bonds_angstrom": {"O242": 1.867, "O69": 1.91, "O227": 2.126}, "bond_angles_degrees": [91.3, 99.1, 159.2], "iao_charge": 1.52, "iao_charge_in_the_clean_stack": 1.52}, {"atom": "Zn58", "bonds_angstrom": {"O78": 1.938, "O221": 1.976, "O73": 2.074, "O83": 2.18}, "bond_angles_degrees": [97.4, 102.1, 107.5, 111.4, 111.9, 123.7], "iao_charge": 1.51, "iao_charge_in_the_clean_stack": 1.5}, {"atom": "In33", "bonds_angstrom": {"O218": 2.055, "O125": 2.068, "O111": 2.094, "O232": 2.124, "O115": 2.207}, "iao_charge": 1.24, "iao_charge_in_the_clean_stack": 1.21}, {"atom": "In27", "bonds_angstrom": {"O231": 2.17, "O121": 2.176, "O232": 2.178, "O89": 2.18, "O225": 2.22, "O221": 2.227}, "iao_charge": 1.17, "iao_charge_in_the_clean_stack": 1.17}, {"atom": "Ga6", "bonds_angstrom": {"O115": 1.886, "O81": 1.892, "O198": 1.903, "O204": 1.911}, "bond_angles_degrees": [91.7, 93.0, 102.2, 105.0, 109.7, 141.6], "iao_charge": 1.16, "iao_charge_in_the_clean_stack": 1.11}, {"atom": "O201", "bonds_angstrom": {"Ga12": 1.817, "Zn57": 1.941, "Zn51": 1.984}, "bond_angles_degrees": [87.7, 103.3, 104.8], "iao_charge": -1.09, "iao_charge_in_the_clean_stack": -1.05}, {"atom": "Ga9", "bonds_angstrom": {"O188": 1.845, "O79": 1.894, "O203": 1.945, "O231": 2.023, "O121": 2.137}, "iao_charge": 1.08, "iao_charge_in_the_clean_stack": 1.08}, {"atom": "O221", "bonds_angstrom": {"Ga5": 1.888, "Zn58": 1.976, "In27": 2.227}, "bond_angles_degrees": [110.5, 113.4, 134.4], "iao_charge": -0.98, "iao_charge_in_the_clean_stack": -0.92}], "distances_across_the_defect_angstrom": {"Zn46–Zn58": 3.4, "In33–In27": 3.6, "Zn58–In27": 3.88, "Zn46–In33": 4.24, "Zn46–In27": 4.4, "Zn58–In33": 4.84}, "new_bonds_angstrom": {"Ga9–O231": 2.02, "In26–O234": 2.46, "In32–O65": 2.3, "In37–O130": 2.31, "Zn49–O61": 2.07, "Zn49–O202": 2.09, "Zn51–O92": 2.12, "Zn58–O83": 2.18}, "broken_bonds_angstrom": {"Ga6–O201": 2.95, "Ga9–O221": 2.78, "Ga12–O111": 3.34, "In29–O115": 2.63, "In32–O237": 2.9, "In36–O130": 2.61, "Zn49–O100": 3.0, "Zn49–O178": 3.02, "Zn51–O122": 2.99, "Zn54–O61": 2.54}, "largest_move_of_a_host_atom_angstrom": {"within 5 Å": 0.76, "beyond": 0.98}, "included_correction_for_periodic_images_eV": 0.28}], "passivated_in_HSE06": [{"charge": "+1", "net_spin_moment_mu_B": 0, "atoms": [{"atom": "F246", "bonds_angstrom": {"Zn46": 2.0, "In33": 2.217}, "bond_angles_degrees": [128.2], "iao_charge": -0.65}], "new_bonds_angstrom": {"In33–F246": 2.22, "Zn46–F246": 2.0}, "largest_move_of_a_host_atom_angstrom": {"within 5 Å": 0.74, "beyond": 0.26}, "included_correction_for_periodic_images_eV": 0.08, "near_atoms_angstrom": {"F246": [0.0, 0.0, 0.0], "Zn46": [0.79, 1.81, 0.34], "In33": [0.47, -1.41, -1.64], "In27": [-2.38, -0.78, 0.17], "O232": [-1.61, -1.12, -1.87], "O221": [-1.65, 0.24, 2.2], "Zn58": [0.1, -0.28, 2.9], "O111": [2.48, -1.37, -0.76], "O227": [0.23, 2.54, -1.62], "O125": [0.26, -3.06, -0.41], "O89": [-2.83, 1.19, -0.54], "O69": [-0.7, 2.85, 1.14], "O242": [2.72, 1.6, 0.11], "O218": [1.27, 0.02, -2.9], "O73": [1.38, 1.32, 2.54], "O78": [1.07, -1.88, 2.35], "Zn48": [-0.2, -3.01, 1.49]}}], "charges_tried_and_not_held_with_the_passivant": {"r²SCAN": {"+3": "a hole lay in the stack's own filled states, wholly or in part", "+2": "the charge or a change of bonds went elsewhere in the stack", "0": "an electron lay in the stack's own empty states, wholly or in part"}}, "run_times": ["r²SCAN relaxation in our DFT code, 51 runs (244 to 246 atoms): 90 to 851 s each on 16 vCPUs (AMD EPYC, Intel Xeon).", "search of the defect's forms with the learned potential PET-MAD, 6 runs (244 to 246 atoms): 226 to 525 s each on 16 vCPUs (AMD EPYC).", "r²SCAN single point with a search for lower states in our DFT code, 8 runs (244 to 246 atoms): 119 to 192 s each on 16 vCPUs (AMD EPYC, Intel Xeon).", "r²SCAN rough single points on the proposed forms in our DFT code, 11 runs (244 to 246 atoms): 44 to 155 s each on 16 vCPUs (AMD EPYC, AMD EPYC 9755, AMD EPYC 9R45).", "relaxations with a learned potential, and not DFT, 12 runs (244 to 246 atoms): 9 to 21 s each on one shared H100.", "HSE06 relaxation in our DFT code, 3 runs (245 to 246 atoms): 22 to 34 s each on one H200.", "HSE06 single point with a search for lower states in our DFT code, 6 runs (244 to 246 atoms): 33 to 49 s each on one H200.", "HSE06 relaxation in our DFT code, 6 runs (244 to 245 atoms): 340 to 1,431 s each on 16 vCPUs (AMD EPYC, Intel Xeon).", "HSE06 single point with a search for lower states in our DFT code (245 atoms): 1,065 s on 32 vCPUs (Intel Xeon).", "HISS single point with a search for lower states in our DFT code, 3 runs (244 to 245 atoms): 52 to 64 s each on one H200.", "TASK single point with a search for lower states in our DFT code, 3 runs (244 to 245 atoms): 119 to 165 s each on 16 vCPUs (AMD EPYC).", "HISS single point with a search for lower states in our DFT code (245 atoms): 1,347 s on 32 vCPUs (Intel Xeon).", "HSE06 relaxation in our DFT code, 2 runs (246 atoms): 17 to 43 s each on one H100."]}